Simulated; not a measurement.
{"formula": "SrCo2(PO4)2", "space_group": "P-1", "property": "magnetic ground state among collinear orders", "method": {"name": "r²SCAN+U (U = 2.3 eV on Co)", "program": "dft", "known_error": "On oxides and halides with a U in our tests, it told rightly whether a magnet has a net moment or is an antiferromagnet in 158 of 184, missed measured ordered moments by 0.3 μB on average, and gave an order to 10 of 11 that really have none. Its competing phases and elements may have used any of our builds. Put on one zero, their energies agreed within 0.13 meV per atom in nine of ten, but about one magnetic run in fifty ended in another state."}, "notes": ["The moments are spins alone, and a site's is that within a sphere whose radius is about 0.4 of its atom's shortest bond.", "A label such as Co1 counts that element's sites, in the structure's order.", "A crystal with this formula and space group has been made, but this one began from another, predicted structure, and needn't have the same arrangement of atoms.", "In our tests on oxides, the gap in r²SCAN with a U missed measured ones by 0.5 eV on average, and was about as often too wide as too narrow."], "caution": "Some of these results are doubtful; see the notes after them.", "structure": {"cell": {"a": 5.491, "b": 6.758, "c": 9.281, "alpha": 110.48, "beta": 101.31, "gamma": 98.18}, "sites": [["Sr", "2i", 0.25, 0.202, 0.448], ["Co", "2i", 0.1412, 0.8506, 0.058], ["Co", "2i", 0.4918, 0.3983, 0.149], ["P", "2i", 0.1077, 0.5767, 0.2647], ["P", "2i", 0.3408, 0.0262, 0.8015], ["O", "2i", 0.1202, 0.954, 0.8672], ["O", "2i", 0.1199, 0.4136, 0.1001], ["O", "2i", 0.1547, 0.4763, 0.7041], ["O", "2i", 0.1625, 0.8056, 0.2669], ["O", "2i", 0.2418, 0.9964, 0.6297], ["O", "2i", 0.322, 0.5467, 0.3841], ["O", "2i", 0.4557, 0.1129, 0.1874], ["O", "2i", 0.4886, 0.2638, 0.9145]], "relaxed_in": "r²SCAN+U (U = 2.3 eV on Co)", "starting_structure": "a calculated one from the Open Quantum Materials Database"}, "values": {"magnetic_order": "antiferromagnetic", "kind_of_order_is_decided_in_this_method": true, "net_moment_μB_per_formula_unit": 0.0, "site_moments_μB": {"Co1": [2.58, -2.58], "Co2": [2.58, -2.58], "O1": [0.05, -0.05], "O8": [0.06, -0.06]}, "list_of_orders": [{"order": "the ground state's order (spins opposed in none of the Co1–Co1 pairs at 3.07 Å, none of the Co1–Co2 pairs at 3.29 Å, all at 3.47 Å, none of the Co2–Co2 pairs at 3.50 Å, all at 6.13 Å and none at 6.15 Å)", "energy_meV_per_magnetic_atom": -5.3}, {"order": "spins opposed in none of the Co1–Co1 pairs at 3.07 Å, none of the Co1–Co2 pairs at 3.29 Å, all at 3.47 Å, none of the Co2–Co2 pairs at 3.50 Å, all at 6.13 Å and all at 6.15 Å", "energy_meV_per_magnetic_atom": -5.3}, {"order": "spins opposed in none of the Co1–Co1 pairs at 3.07 Å, none of the Co1–Co2 pairs at 3.29 Å, all at 3.47 Å, all of the Co2–Co2 pairs at 3.50 Å, none at 6.13 Å and all at 6.15 Å", "energy_meV_per_magnetic_atom": -4.8}, {"order": "spins opposed in all of the Co1–Co1 pairs at 3.07 Å, none of the Co1–Co2 pairs at 3.29 Å, all at 3.47 Å, none of the Co2–Co2 pairs at 3.50 Å, all at 6.13 Å and all at 6.15 Å", "energy_meV_per_magnetic_atom": -2.1}, {"order": "parallel spins", "energy_meV_per_magnetic_atom": 0}]}, "ground_state": {"method": "r²SCAN+U", "program": "dft", "energy_above_hull_meV_per_atom": 0}, "notes_on_the_results": {"notes": ["By their coarse meshes of k-points, the list's energies can be several meV off.", "Spins are parallel out to 3.29 Å, and opposed in all of the Co1–Co2 pairs at 3.47 Å and in none of the Co2–Co2 pairs at 3.50 Å. The spins form alternating (110) layers, 3.6 Å apart.", "This is the lowest state found from 36 collinear starts. The list's distances and energies, per Co, are from rougher runs with fewer k-points, on the structure relaxed from parallel spins. With the full k-points, and relaxed only where that promised a gain, this state lies 5.3 meV per Co below parallel spins. Relaxing this order promised next to no gain, so its structure is the one to which the parallel start relaxed. The list leaves out further states, from −4.8 up.", "The electrons with a U may settle in several states, and this is the lowest that a search found in this cell."]}}